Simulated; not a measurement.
{"formula": "Cs2MoBrCl5", "space_group": "I4mm", "property": "effective masses", "method": {"name": "r²SCAN+U+rVV10 without spin–orbit coupling or phonons, as the bare bands' conductivity masses, averaged over each edge's carriers at 300 K", "program": "The DFT code and BoltzTraP2 26.3.1"}, "notes": ["A carrier's mass is the harmonic mean over directions.", "The distance to the next band is the least at one k-point, among the states within 0.1 eV of the edge.", "Spin–orbit coupling splits a degenerate valence top, and can make the holes' density-of-states mass lighter.", "The moments are held in their order, which a real crystal may have lost at 300 K. Another order, even of nearly the same energy, can halve or double a heavy mass.", "Values are capped at 50 mₑ. A heavier mass is only rough, and the interpolation's noise can make it far too light.", "These masses can depend strongly on the U, and with the same U two codes differed by a quarter in one of our tests. Real carriers in such a crystal may hop as small polarons, which are left out.", "The remaining notes are on the crystal's structure and ground state.", "r²SCAN+U+rVV10 can choose the wrong magnetic order, or give one to a crystal that really has none."], "caution": "Some of these results are doubtful; see the notes after them.", "structure": {"cell": {"a": 7.219, "c": 10.492}, "sites": [["Cs", "4b", 0, 0.5, 0], ["Mo", "2a", 0, 0, 0.2505], ["Br", "2a", 0, 0, 0.0036], ["Cl", "2a", 0, 0, 0.4831], ["Cl", "8c", 0.2338, 0.2338, 0.2499]], "relaxed_in": "r²SCAN+U+rVV10 (U = 2.7 eV on Mo)", "starting_structure": "a calculated one from the Alexandria database"}, "values": {"electron_mass_mₑ": 3.0, "electron_masses_by_direction_mₑ": {"in the ab plane": 2.0, "along c": "over 50"}, "electron_density_of_states_mass_mₑ": 3.7, "effective_density_of_conduction_states_at_300_K_per_cm3": 1.8e+20, "distance_to_the_next_conduction_band_of_its_spin_eV": 1.13, "hole_mass_mₑ": 5.2, "hole_masses_by_direction_mₑ": {"in the ab plane": 3.8, "along c": 17}, "hole_density_of_states_mass_mₑ": 7.0, "effective_density_of_valence_states_at_300_K_per_cm3": 4.7e+20, "distance_to_the_next_valence_band_of_its_spin_eV": 0.0}, "ground_state": {"method": "r²SCAN+U+rVV10", "program": "dft", "energy_above_hull_meV_per_atom": 1, "magnetic_order": "antiferromagnetic"}, "notes_on_the_results": {"notes": ["Electrons: 1.99 mₑ in the ab plane and 8800 along c, with a harmonic mean of 2.99. Their density-of-states mass, with all bands and valleys, is 3.69 mₑ. At the edge's own wavevector, the next band of its spin lies 1.13 eV higher. Among the states within 0.1 eV of the edge, that vertical distance is no smaller.", "Two bands of one spin meet at the valence top, to within 5 meV.", "The magnetic cell is twice as large as the crystal's primitive cell. That folds the bands, so the next band can be the same one, brought from another wavevector.", "The remaining notes are on the crystal's structure and ground state.", "The gap in r²SCAN+U+rVV10 may be too narrow, but a U on Mo or W can also open a gap in a crystal that is really a metal."], "on_the_method": {"known_error": "We have no test on magnets or on bands as narrow as its holes', whose masses depend strongly on the functional and the U, and whose real carriers often hop as small polarons."}}, "run_times": {"this_property": ["r²SCAN+U+rVV10 single point with band energies, 5 runs (18 atoms, 72 k-points, spin-polarised): from 29 s (bands at 33 k-points) to 4.3 min (bands at 320 k-points) on 16 vCPUs, summing to 8.7 min.", "BoltzTraP2, band interpolation and Boltzmann transport (18 atoms, 10 bands, 486 irreducible k-points): 4 s on 4 vCPUs (AMD EPYC).", "Together these used 2.3 vCPU-hours."]}}